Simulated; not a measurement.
{"formula": "V23C6", "space_group": "Fm-3m", "property": "Raman spectrum", "method": {"name": "harmonic modes at Γ, from force constants by displacements in r²SCAN", "program": "The DFT code, with our own scripts for the modes and their symmetries", "known_error": "In our tests on 8 metals, half of 23 measured Raman lines were met within 2.1%, but three were 13 to 15% off."}, "notes": ["Only a few kinds of bond are examined in naming a mode's motion, so it may also stretch others.", "The lines' areas aren't calculated.", "Scattering by magnons is left out.", "The k-points can move a metal's low modes far: in our tests a denser mesh raised one by half in one metal, and made a large imaginary one real in another."], "caution": "Some of these results are doubtful; see the notes after them.", "structure": {"cell": {"a": 10.955}, "sites": [["V", "4a", 0, 0, 0], ["V", "8c", 0.25, 0.25, 0.25], ["V", "32f", 0.3852, 0.3852, 0.3852], ["V", "48h", 0, 0.172, 0.172], ["C", "24e", 0.274, 0, 0]], "relaxed_in": "r²SCAN", "starting_structure": "a guess, made by putting other elements into another crystal's structure, and relaxing or resizing it with learned potentials"}, "values": {"lines_allowed_by_symmetry": 13, "strongest_line_cm-1": null, "strongest_line_percent_of_area": null, "strongest_line_efficiency_1e-9_per_cm_per_sr": null, "total_efficiency_1e-9_per_cm_per_sr": null, "lines": [{"frequency_cm-1": 172, "symmetry": "T2g", "kinetic_energy_and_motion": "V 100%"}, {"frequency_cm-1": 193, "symmetry": "Eg", "kinetic_energy_and_motion": "V 87%"}, {"frequency_cm-1": 209, "symmetry": "T2g", "kinetic_energy_and_motion": "V 100%"}, {"frequency_cm-1": 264, "symmetry": "A1g", "kinetic_energy_and_motion": "V 94%"}, {"frequency_cm-1": 268, "symmetry": "T2g", "kinetic_energy_and_motion": "V 100%"}, {"frequency_cm-1": 283, "symmetry": "Eg", "kinetic_energy_and_motion": "V 92%"}, {"frequency_cm-1": 302, "symmetry": "T2g", "kinetic_energy_and_motion": "V 99%"}, {"frequency_cm-1": 316, "symmetry": "T2g", "kinetic_energy_and_motion": "V 98%"}, {"frequency_cm-1": 352, "symmetry": "A1g", "kinetic_energy_and_motion": "V 98%"}, {"frequency_cm-1": 372, "symmetry": "Eg", "kinetic_energy_and_motion": "V 100%"}, {"frequency_cm-1": 486, "symmetry": "A1g", "kinetic_energy_and_motion": "C 92%; stretches V–C"}, {"frequency_cm-1": 536, "symmetry": "Eg", "kinetic_energy_and_motion": "C 79%, V 21%; stretches V–C"}, {"frequency_cm-1": 571, "symmetry": "T2g", "kinetic_energy_and_motion": "C 96%; stretches V–C"}], "optical_modes_by_where_symmetry_allows_them": {"Raman": "3A1g + 4Eg + 6T2g", "infrared": "8T1u", "neither Raman nor infrared": "A2g + 2A2u + 2Eu + 4T1g + 4T2u"}}, "ground_state": {"method": "r²SCAN", "program": "dft", "energy_above_hull_meV_per_atom": 17, "magnetic_order": "antiferromagnetic", "kind_of_order_is_decided_in_this_method": false}, "notes_on_the_results": {"notes": ["In r²SCAN the crystal has no gap, so any laser would be in resonance.", "A separate calculation of its harmonic spectrum, by frozen waves, found no imaginary mode at its own wavevectors.", "The remaining notes are on the crystal's structure and ground state.", "The magnetic order is undecided, since the lowest states are too close to rank with confidence. DFT often gives a metal weak moments that the real one lacks, so this one's may not be real."]}, "run_times": {"this_property": ["r²SCAN finite-difference Γ-point phonons with their ground state (29 atoms, 7×7×7 k-mesh, spin-polarised): 39 min on 16 vCPUs (AMD EPYC)."]}}